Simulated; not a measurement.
{"formula": "Sr3SnBr8", "space_group": "C222", "property": "band gap", "method": {"name": "HSE06, without phonons or spin–orbit coupling, but for the values that name the coupling", "program": "dft"}, "notes": ["HSE06's band edges were sought on its k-mesh, at points where the ground state's bands lie at or near their edges, and where its own levels pointed to a narrower gap. So a place that symmetry doesn't fix is usually taken from those bands, and is only rough.", "The change that spin–orbit coupling makes to the gap is from HSE06 made self-consistent with it.", "Coordinates of k are in the reciprocal axes of the conventional cell."], "structure": {"cell": {"a": 8.271, "b": 12.921, "c": 8.783}, "sites": [["Sr", "2a", 0, 0, 0], ["Sr", "4k", 0.25, 0.25, 0.7484], ["Sn", "2d", 0, 0, 0.5], ["Br", "4g", 0, 0.2345, 0], ["Br", "4h", 0, 0.2307, 0.5], ["Br", "8l", 0.2495, 0.0142, 0.7461]], "relaxed_in": "r²SCAN+rVV10", "starting_structure": "a calculated one from the Alexandria database"}, "values": {"band_gap_eV": 4.21, "gap_type": "indirect", "valence_top_at": "near k = (0.47, 0, 0.5)", "conduction_bottom_at": "zone-boundary point k = (0.5, 0.5, 0)", "least_direct_gap_eV": 4.39, "least_direct_gap_at": "zone-boundary point k = (0, 0, 0.5)", "band_gap_with_spin_orbit_eV": 4.11, "least_direct_gap_with_spin_orbit_eV": 4.27}, "ground_state": {"method": "r²SCAN+rVV10", "program": "dft", "energy_above_hull_meV_per_atom": 80, "band_gap_eV": 3.7, "band_gap_with_spin_orbit_eV": 3.6, "magnetic_order": "none"}, "notes_on_the_results": {"on_the_method": {"known_error": "In our tests on ten ionic halides to which it gave 4 to 6 eV, HSE06 was 1.1 to 2.6 eV narrower than the measured band gap."}}, "run_times": {"this_property": ["HSE06 single point with band energies, 2 runs (12 atoms): 19 s (3×3×3 k-mesh, bands at 8 k-points) and 20 s (8 k-points, bands at 3 k-points) on 16 vCPUs (Intel Xeon).", "HSE06+SOC single point with band energies (12 atoms, 8 k-points, bands at 3 k-points): 4.0 min on 16 vCPUs (Intel Xeon).", "Together these used 75 vCPU-minutes."]}}